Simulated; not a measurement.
{"formula": "Ni2Rh4IrPt2", "space_group": "C2/m", "property": "relaxed structure and formation energy", "method": {"name": "r²SCAN", "program": "dft", "known_error": "On magnetic metals in our tests, it missed measured formation enthalpies by 0.08 eV per atom and volumes by 2% on average."}, "notes": ["A learned potential took the relaxation's first steps, and DFT finished it. No distortion of lower symmetry was looked for, except any that an order of spins or orbitals brings, so the crystal may be unstable against one.", "The values with spin–orbit coupling rest on a further run, with no atom moved and the spins started along c. All the others leave it out.", "The hull is built from a list of measured and predicted phases of these elements, in the same method. Most of those were relaxed by a learned potential and then loosely by DFT, which in a few left the potential's cell as it was.", "In our tests the cohesive energies of 22 transition metals missed by 0.4 eV per atom on average, and a compound carries its elements' errors in proportion.", "The states at the Fermi level are averaged over about 0.1 eV.", "A label such as Rh1 counts that element's sites, in the structure's order.", "The formation energy is relative to ferromagnetic fcc Ni, fcc Rh, fcc Ir and fcc Pt.", "Our list of phases has no other structure of this formula, so none was compared.", "r²SCAN can give a metal moments that are too large, or that the real one lacks, and can choose the wrong order."], "caution": "Some of these results are doubtful; see the notes after them.", "structure": {"cell": {"a": 11.449, "b": 3.785, "c": 5.947, "beta": 108.21}, "sites": [["Ni", "4i", 0.1078, 0, 0.6628], ["Rh", "4i", 0.2217, 0, 0.3425], ["Rh", "4i", 0.4443, 0, 0.6596], ["Ir", "2a", 0, 0, 0], ["Pt", "4i", 0.3344, 0, 0.0037]], "relaxed_in": "r²SCAN", "before_relaxation": {"source": "a calculated one from the Alexandria database", "space_group": "C2/m", "cell": {"a": 11.467, "b": 3.82, "c": 6.026, "beta": 107.89}, "sites": [["Ni", "4i", 0.1073, 0, 0.6646], ["Rh", "4i", 0.2218, 0, 0.3428], ["Rh", "4i", 0.4458, 0, 0.6631], ["Ir", "2a", 0, 0, 0], ["Pt", "4i", 0.3332, 0, 0.001]]}}, "values": {"formation_energy_eV_per_atom": 0.0, "energy_above_hull_meV_per_atom": 69, "cohesive_energy_eV_per_atom": 5.51, "band_gap_eV": 0.0, "states_at_fermi_level_per_eV_per_atom": 1.15, "unenhanced_sommerfeld_coefficient_mJ_per_K2_per_mol_of_atoms": 2.7, "density_g_per_cm3": 15.08, "volume_Å3_per_atom": 13.6, "magnetic_order": "ferromagnetic", "kind_of_order_is_decided_in_this_method": false, "net_moment_μB_per_formula_unit": 4.58, "formation_energy_with_spin_orbit_eV_per_atom": -0.003, "band_gap_with_spin_orbit_eV": 0.0, "states_at_fermi_level_with_spin_orbit_per_eV_per_atom": 1.15, "dimensions_of_bonding": 3, "is_polar": false, "nearest_neighbours_Å": {"Rh–Rh": 2.6, "Ni–Ni": 2.62, "Ni–Ir": 2.66, "Ni–Pt": 2.67}, "neighbours": {"Ni": "1 Ni at 2.62 Å, 7 Rh at 2.62 to 2.73 Å, 1 Ir at 2.66 Å and 3 Pt (2 at 2.67 and 1 at 2.75 Å) [cuboctahedron]", "Rh1": "5 Rh (2 at 2.60, 1 at 2.65 and 2 at 2.68 Å), 3 Ni (1 at 2.62 and 2 at 2.73 Å), 3 Pt (1 at 2.71 and 2 at 2.72 Å) and 1 Ir at 2.71 Å [cuboctahedron]", "Rh2": "4 Rh (1 at 2.60, 1 at 2.65 and 2 at 2.68 Å), 4 Ni (2 at 2.63 and 2 at 2.66 Å), 2 Pt at 2.69 and 2.72 Å and 2 Ir at 2.70 Å [cuboctahedron]", "Ir": "2 Ni at 2.66 Å, 4 Pt at 2.68 Å and 6 Rh (4 at 2.70 and 2 at 2.71 Å) [cuboctahedron]", "Pt": "3 Ni (2 at 2.67 and 1 at 2.75 Å), 2 Ir at 2.68 Å, 5 Rh (1 at 2.69, 1 at 2.71 and 3 at 2.72 Å) and 2 Pt at 2.70 Å [cuboctahedron]"}, "shortest_distances_of_other_pairs_Å": {"Ir–Ir": 3.79}, "lowest_mixture_of_other_formulas": [{"formula": "Rh4Ir", "space_group": "I4/m", "share_of_atoms": 0.556, "formation_energy_eV_per_atom": -0.018, "structure_is_from": "Alexandria"}, {"formula": "NiPt", "space_group": "P4/mmm", "share_of_atoms": 0.444, "formation_energy_eV_per_atom": -0.132, "structure_is_from": "the Materials Project"}], "energy_above_that_mixture_meV_per_atom": 69}, "notes_on_the_results": {"notes": ["The magnetic order is undecided, since the lowest states are too close to rank with confidence."]}, "run_times": {"relaxation_and_ground_state": ["The learned potential PET-OMat, first guess at the structure, which DFT may not use (9 atoms): 8 s on 4 vCPUs (AMD EPYC).", "r²SCAN single point, 2 runs (9 atoms): 25 s (392 k-points, light settings) and 43 s (72 k-points, spin-polarised) on 4 vCPUs (AMD EPYC).", "r²SCAN single point, 41 runs (spin-polarised): from 24 s (18 atoms, 216 k-points, light settings) to 3.0 min (18 atoms, 432 k-points) on 16 vCPUs, summing to 52 min.", "r²SCAN relaxation, 3 runs (spin-polarised, 6 steps): from 3.8 min (9 atoms, 360 k-points) to 7.2 min (18 atoms, 180 k-points) on 16 vCPUs (Intel Xeon), summing to 18 min.", "r²SCAN single point with band energies (9 atoms, 864 k-points, bands at 488 k-points, spin-polarised): 3.0 min on 16 vCPUs (AMD EPYC).", "r²SCAN single point with density of states (9 atoms, 240 k-points, 1,920-point k-mesh for the density of states, spin-polarised): 88 s on 16 vCPUs (AMD EPYC).", "r²SCAN+SOC single point with density of states (9 atoms, 240 k-points, 1,920-point k-mesh for the density of states): 8.7 min on 16 vCPUs (AMD EPYC).", "Together these used 22 vCPU-hours."]}}